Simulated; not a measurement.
{"formula": "AgInF4", "space_group": "Cmmm", "property": "Bader charges", "method": {"name": "r²SCAN, with Bader's analysis of the density", "program": "our DFT code", "known_error": "In our tests on over 100 crystals, our DFT code's and VASP's mean charges of an element differed by 0.01 e in the median, and by about 0.3 e at most, in perchlorates, where our DFT code's match a calculation with all the electrons."}, "notes": ["A Bader charge is not an oxidation state: in a salt it's usually smaller, and in an alloy it also counts how the atoms share the space.", "Our own script averages the atoms' charges, and gives any maximum of the density on a bond between two like atoms of a non-metal or metalloid to those atoms.", "The remaining notes are on the crystal's structure and ground state.", "r²SCAN puts Cu's and Ag's filled d levels too high, so such a compound's gap is typically 1 to 2 eV too narrow, and can close."], "values": {"mean_charges_e": {"Ag": 0.83, "In": 2.18, "F": -0.75}, "mean_basin_volumes_Å3": {"Ag": 19.9, "In": 11.8, "F": 16.2}}, "structure": {"cell": {"a": 7.474, "b": 7.681, "c": 3.363}, "sites": [["Ag", "2a", 0, 0, 0], ["In", "2c", 0.5, 0, 0.5], ["F", "4h", 0.2296, 0, 0.5], ["F", "4i", 0, 0.3277, 0]], "relaxed_in": "r²SCAN", "starting_structure": "a calculated one from the Alexandria database"}, "ground_state": {"method": "r²SCAN", "program": "our DFT code", "energy_above_hull_meV_per_atom": 60, "magnetic_order": "none"}, "notes_on_the_results": {"notes": ["The remaining notes are on the crystal's structure and ground state.", "Another structure of this formula, one from OQMD in space group P2_1/c, lies 41 meV per atom below the crystal."]}, "run_times": {"this_property": ["Our DFT code, r²SCAN single point with Bader charges (6 atoms, 384 k-points): 9 s on 4 vCPUs (AMD EPYC)."]}}